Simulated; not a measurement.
{"film": "amorphous In–Zn oxide (In:Zn = 2:1)", "defect": "one added Cl", "series": "Added Cl atoms in amorphous In–Zn oxide (In:Zn = 2:1), from site to site", "method": "Plane-wave PAW DFT in our DFT code, at the one k-point (¼, ¼, ¼) and at the film's own fixed lattice. r²SCAN found the structures, with the middle of a smooth cutoff at 330 eV in the searches and then at 540 eV. HSE06, DD-PBE0 and HISS are single points at those structures, at 510 eV. DD-PBE0 has 1/ε∞ = 0.246 of exact exchange, by the film's calculated ε∞, and HISS is a double range-separated hybrid. An even number of electrons was relaxed without spin, and then tested for a lower magnetic state in r²SCAN, but not in the hybrids. \"HSE06, relaxed\" is no single point, but has each structure converged again in HSE06. At each charge DFT relaxed starting structures about the site. Where a first round of those gave a form of the wanted sort, with an even number of electrons, a learned potential proposed more. The lowest form of that sort was taken, which needn't be the lowest in the cell. Where hops were searched, it then settled, step by step, into any lower minimum that it reaches with its charge kept, either over less than 0.2 eV or, if that minimum is no hop away, by a way no higher than its lowest hop. The film wasn't annealed about it. Only the ion Cl⁻ was searched, between the film's atoms or in the place of an O that it pushes out. The first starts lay within about 3.5 Å of the chosen O, and were followed wherever they relaxed to. A formation energy has the Fermi level at the same method's conduction edge, counts Cl from ½Cl₂ at rest, and has Kumagai and Oba's correction for a charge's images. The edges are from a 2×2×2 mesh through Γ. Electrons that spread over more than a quarter of the atoms are the band's, and give no value. Atoms' charges and spins, lengths and harmonic wavenumbers are r²SCAN's, the last with all but the defect's own atoms held. A free energy adds the ideal gases, those atoms' modes and an O₂'s spin states, less the chosen O's three modes for each O of the film that those atoms include or replace, and no other change in the film's vibrations or edges. To see whether the glass itself had relaxed, each of r²SCAN's forms was undone and relaxed, which can miss a gain. A form one hop away wasn't, and may include one. It's the end of a hop that was recorded, and others may end lower. In, Ga and Zn count as bonded to O, F or N within 2.65, 2.35 and 2.5 Å, and to Cl within 0.35 more. Two anions are bonded within 2.1 Å, or 2.3 with Cl. A metal's count of O leaves out an added O₂. Its bond to O is broken or made if it passes that length by 0.15 Å on both sides. Coordinates are in Å from the middle of the defect's anions, or from the O that has most of a lone hole, as are a form's distances to the chosen site and to other forms. The film's change leaves out any atom that is added or taken out, with its bonds.", "film's_making": "The film is modelled by 8 cubic, periodic and stoichiometric cells of 168 atoms, with no surface and no hydrogen of their own. A learned potential cooled each from a melt, at 30 K/ps from 1,900 to 700 K, at no pressure. Most compositions were cooled more slowly, but those like this one then tend to crystallise. r²SCAN relaxed the cells to zero pressure, though a cube keeps a shear stress of about 1 GPa, and aged them: it put a vacancy (neutral, and +2) or a proton at each O, or a hydride beside each metal atom, relaxed, undid that and relaxed again, and kept any form that was over 0.04 eV lower with no O–O or metal–metal bond. A wider search can still find lower ones. A sputtered or ALD film isn't made so, and its structure may differ.", "known_errors": "At 30 sites of ten such defects in three compositions, r²SCAN's search was repeated with up to twice the starts and other random shakes. Of their 55 forms, 51 kept their energy within 0.05 eV. The other four differed by 0.3 to 0.5 eV (20 to 35% of r²SCAN's mean gap), two each way, so a search can miss a lower form. In cells four times as large, relaxed again in r²SCAN at the lower cutoff and with no new search, 55 formation energies moved by 0.13 eV, and 39 levels by 0.12 (root mean squares; both about 9% of that gap). Those of charged added O, of two holes and of two trapped electrons moved by up to 0.5. At the same structures, 16 r²SCAN levels differed in VASP by 0.04 eV, and 47 formation energies by 0.08 (root mean squares; 3 and 6% of that gap).", "lab_check": "No energy or level of this defect in an amorphous film was compared with a measurement, so those and their trends with composition are unchecked. In crystals, the enthalpies of making ZnCl₂, GaCl₃ and InCl₃ from their metals' oxides and Cl₂, with O₂ given off, were compared with measured ones, at 298 K and with r²SCAN's harmonic modes. HSE06's were 0.06 eV off for each Cl (a root mean square; 25% of these small enthalpies), within our bar of 0.2 eV, r²SCAN's 28%, DD-PBE0's 24% and HISS's 9%. HSE06's changes between metals were off by 12% of the measured changes, within our bar of 50%. None has dispersion, which would lower these open crystals, so errors may cancel there. HSE06's gap of amorphous InGaZnO₄ is 21% under measured ones, and DD-PBE0's and HISS's are 8 to 9% over.", "cell": {"atoms": "In48 Zn24 O96", "side_Å": 13.01, "film's_density_g/cm³": 6.48}, "site": "cell 6, site 77, an O that was chosen at random, apart from its cell's others", "cell's_gap_eV": {"r²SCAN": 0.78, "HSE06": 1.84, "DD-PBE0": 2.48, "HISS": 2.74, "HSE06, relaxed": 1.9}, "calculated_static_permittivity_in_the_correction": 14.2, "charges": [{"charge": "−1", "starting_structures": "54", "it_is": "a chloride ion", "its_anions": [{"atom": "Cl", "its_metals_(and_how_many_O_each_has)": "Zn at 2.35 Å (3 O), In at 2.48 Å (4 O)", "Bader_charge_e": -0.65}], "from_the_chosen_site_Å": 1.52, "film's_change": {"furthest_move": "O by 1.65 Å", "move_over_0.5_Å": "3 O, 3 Zn and 1 In", "bonds_broken": "4 In–O and 5 Zn–O", "bonds_made": "5 In–O and 3 Zn–O"}, "atoms_within_3.5_Å_xyz": "Cl 0.00 0.00 0.00; Zn 0.61 -1.92 -1.20; In -1.61 1.48 -1.17; Zn 1.35 2.62 -0.34; O 2.56 -0.61 1.37; O 2.31 1.36 -1.43; O -0.89 -1.74 -2.36; O -0.57 0.32 3.01; O 1.03 2.47 1.56; O -1.69 -2.44 1.10; In 1.51 0.61 2.71; Zn 1.39 -2.48 1.61; O -3.19 0.05 -0.97; Zn 1.78 0.23 -2.83; Zn -1.18 -1.55 2.77; O -2.38 2.38 0.57; O -0.31 3.16 -1.27; In -1.11 2.38 2.30", "its_own_atoms'_wavenumbers_cm⁻¹": [261, 228, 145], "formation_energy_eV": {"r²SCAN": -0.37, "HSE06": -0.2, "DD-PBE0": -0.5, "HISS": -0.76, "HSE06, relaxed": -0.23}, "of_which_the_images'_correction_in_r²SCAN_eV": 0.06, "to_add_for_a_free_energy_eV": {"against": "1 bar of Cl₂"}}], "notes": ["At charge −1, the film doesn't go back once the defect is undone, but in r²SCAN stays 0.14 eV over where it began."], "note_on_the_runs": "A run of rough relaxations has up to four, with the time of all and the steps of the longest.", "run_times": ["rough r²SCAN relaxations of a search, in our DFT code, 17 runs (168 to 169 atoms): 49 to 1,865 s each on 4 vCPUs (AMD EPYC, Intel Xeon).", "relaxations with a learned potential, and not DFT (169 atoms): 8 s on one shared H100.", "r²SCAN relaxation and single point, in our DFT code, 3 runs (168 to 169 atoms): 157 to 306 s each on 8 vCPUs (AMD EPYC).", "single points in HSE06, DD-PBE0, HISS, with the search for lower states, in our DFT code (169 atoms): 53 s on one H100.", "HSE06 relaxation and single point, in our DFT code (169 atoms): 23 s on one H100.", "r²SCAN force constants by finite differences, in our DFT code, 2 runs (168 to 169 atoms): 188 to 258 s each on 8 vCPUs (AMD EPYC).", "the molecule Cl₂ in each method, with its modes, in our DFT code (2 atoms): 154 s on 8 vCPUs (AMD EPYC 9755).", "single points in HSE06, DD-PBE0, HISS, with the search for lower states, in our DFT code (168 atoms): 42 s on one H200.", "HSE06 relaxation and single point, in our DFT code (168 atoms): 20 s on one H200.", "single points in r²SCAN, HSE06, DD-PBE0, HISS, with the search for lower states, in our DFT code (168 atoms): 130 s on one H200.", "single points in HSE06, with the search for lower states, in our DFT code (168 atoms): 42 s on one H100."]}